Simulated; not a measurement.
{"formula": "Ca2Ga2Se2S3", "space_group": "P-3m1", "property": "orbital make-up of the electronic states", "method": {"name": "r²SCAN+rVV10, with Löwdin's projections of the states", "program": "our DFT code", "known_error": "In our tests on 61 crystals, our DFT code and VASP agreed within 0.05 eV on a centre and 1 point on a share nine times in ten, but another choice of orbitals often changes a share by 10 to 60% of itself, and typically moves a centre by 0.1 eV, or by 0.3 for an early metal's d and 0.7 for a metal's p."}, "notes": ["Our DFT code projects the states on free atoms' orbitals, made orthogonal by Löwdin's method, and our own script averages over energy, so counts and shares are approximate.", "A shell's centre is the mean energy of the middle 80% of its filled states, over all its element's atoms, and its marks are the means around their 10% and 90% points. Its count includes its share of the bonds, so a formally empty shell has one too.", "Energies are from the valence-band top, and states are counted down to −17 eV. A shell may have gaps between its marks, so its centre is a mean and needn't be a level. Weight in a distant band can pull a mark far out, and the centre too.", "The shares of the highest filled and the lowest empty state are means over any states that are degenerate with them. Those within 0.3 eV can differ, since a flatter band nearby can outweigh that state.", "The rest of the states lies in shells that aren't named, such as most elements' outer s, or in no orbital, as between the atoms. Most metals' empty p shells aren't projected on, so their neighbours' counts and shares take in part of that weight.", "The empty d shell of Ca is projected on for the shares, and not for the counts.", "The d shell of Ca is wide enough to take in part of the neighbours' states, so its weight in the filled states can be too high.", "These states are calculated without spin–orbit coupling, which would split Se 4p.", "The remaining notes are on the crystal's structure and ground state.", "The gap in r²SCAN+rVV10 is typically 20 to 30% too narrow, by our tests."], "structure": {"cell": {"a": 3.933, "c": 16.138}, "sites": [["Ca", "2d", "1/3", "2/3", 0.1033], ["Ga", "2d", "1/3", "2/3", 0.6662], ["Se", "2d", "1/3", "2/3", 0.3991], ["S", "1a", 0, 0, 0], ["S", "2d", "1/3", "2/3", 0.8012]], "relaxed_in": "r²SCAN+rVV10", "starting_structure": "a calculated one, made by putting other elements into a structure from the Materials Project or the Crystallography Open Database and relaxing it with the learned potential PET-OMat"}, "values": {"filled_shells": {"Ga 4s": {"electrons_per_atom": 1.0, "centre_eV": -7.14, "lower_mark_eV": -13.1, "upper_mark_eV": -4.8}, "Ga 4p": {"electrons_per_atom": 1.7, "centre_eV": null, "lower_mark_eV": null, "upper_mark_eV": -2.0}, "Se 4p": {"electrons_per_atom": 4.4, "centre_eV": -2.66, "lower_mark_eV": null, "upper_mark_eV": -1.0}, "S 3p": {"electrons_per_atom": 5.2, "centre_eV": -1.63, "lower_mark_eV": -3.5, "upper_mark_eV": -0.6}}, "shares_within_0.3_eV_of_the_valence_band_top_percent": {"S 3p": 89, "Se 4p": 6, "Ca 3d": 2, "Ga 4p": 1, "the rest": 1}, "shares_within_0.3_eV_of_the_conduction_band_bottom_percent": {"Ga 4s": 40, "Ga 4p": 17, "Se 4p": 11, "S 3p": 7, "Ca 3d": 2, "the rest": 23}, "shares_of_the_highest_filled_state_percent": {"S 3p": 92, "Se 4p": 6, "Ga 4p": 1, "the rest": 1}, "shares_of_the_lowest_empty_state_percent": {"Ga 4s": 42, "Ga 4p": 17, "Se 4p": 8, "S 3p": 5, "Ca 3d": 2, "the rest": 25}}, "ground_state": {"method": "r²SCAN+rVV10", "program": "our DFT code", "energy_above_hull_meV_per_atom": 35, "magnetic_order": "none"}, "notes_on_the_results": {"notes": ["Part of Ga 4p lies far down, among the s bands, which pull its lower mark down to −12.9 eV, and can pull its centre too, which comes out at −5.52 eV, so neither is given as a value.", "Part of Se 4p lies far down, among the s bands, which pull its lower mark down to −5.7 eV, so that isn't given as a value."]}, "run_times": {"this_property": ["Our DFT code, r²SCAN+rVV10 single point with density of states, 2 runs (9 atoms, 192 k-points, 1,024-point k-mesh for the density of states): 13 s each on 16 vCPUs (AMD EPYC).", "Of these, the runs added for the analysis of the shells (methods run: r²SCAN+rVV10) used 3.5 vCPU-minutes.", "Of these, the runs added for the analysis of the band edges (methods run: r²SCAN+rVV10) used 3.5 vCPU-minutes.", "A calculation may also rest on runs that weren't added for it."]}}